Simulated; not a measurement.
{"formula": "HfO2", "space_group": "P2_1/c", "property": "point defect", "of": {"defect": "interstitial Li"}, "method": {"name": "HSE06 supercell at one k-point, with the atoms relaxed from where r²SCAN left them after a search in PBEsol, and corrected for its size, with r²SCAN's changes of energy in a larger supercell of 144 atoms", "program": "VASP 6.6.1, with our DFT code for the band gap and the permittivities, and pydefect 0.10.1 for the correction", "known_error": "This sort of defect wasn't checked systematically, but donors' levels deeper than 0.1 eV were 0.3 eV from measured ones on average, and anion vacancies' 0.5 eV; those tests had no larger supercell and no relaxation in the hybrid."}, "notes": ["Charges from +1 to −1 were calculated, in a supercell of 72 atoms whose images lie 9.5 Å apart. There, at one mean-value k-point, away from Γ, VASP relaxed 13 defect structures with PBEsol, and then, with r²SCAN, the best at each charge that the defect held. A relaxation stops, often at its first step in the second functional, once it is predicted to gain under 4 meV more in the first or 8 meV in the second, and that gain is counted. One that runs out of steps may have up to 50 meV left. The size correction (after Kumagai and Oba) uses a static permittivity of 15 to 20 by axis.", "A charge more negative than 0 would be unusual for this defect, and isn't counted. Its last electrons may be trapped on the host's atoms beside it.", "Only its likeliest places were calculated, so a lower one may have been missed. Only the nearest neighbours are listed, so longer bonds may be left out.", "The remaining notes are on the crystal's structure and ground state.", "The gap in r²SCAN is typically 20 to 30% too narrow, by our tests."], "caution": "Some of these results are doubtful; see the notes after them.", "values": {"host_band_gap_eV": 5.72, "stable_charges": [1, 0], "further_charges_may_be_stable": true, "transition_levels": [{"charges": "+1/0", "above_valence_band_eV": 5.4, "below_conduction_band_eV": 0.31}], "capture_of_a_carrier": {"charge_before": 0, "captures": "hole", "zero_phonon_line_eV": 5.4, "relaxation_energy_eV": 0.87, "mean_phonon_energy_meV": 66, "huang_rhys_factor": 13.3, "classical_barrier_to_nonradiative_capture_eV": 5.87, "emission_peak_if_radiative_eV": 4.53, "emission_width_at_300_K_eV": 0.61}}, "structure": {"cell": {"a": 5.115, "b": 5.181, "c": 5.296, "beta": 99.48}, "sites": [["Hf", "4e", 0.2238, 0.0419, 0.2918], ["O", "4e", 0.0519, 0.7424, 0.5216], ["O", "4e", 0.4302, 0.1667, 0.6556]], "relaxed_in": "r²SCAN", "starting_structure": "a measured one from the Crystallography Open Database"}, "ground_state": {"method": "r²SCAN", "program": "our DFT code", "energy_above_hull_meV_per_atom": 0, "magnetic_order": "none"}, "notes_on_the_results": {"notes": ["VASP then relaxed the perfect cell and four of the defect's structures in HSE06, on the same lattice. The perfect cell's atoms moved by up to 0.01 Å, which gained 0.02 eV, and the defect's structures were given the same moves beforehand. The valence-band top is the perfect cell's highest level, moved by r²SCAN's step from its k-point to the true top. The gap of 5.72 eV is HSE06's by our DFT code on r²SCAN's structure, plus the 0.03 eV by which relaxing widened it at the cell's k-point. These values leave out spin–orbit coupling, which hardly changes the ground state's gap.", "With r²SCAN, VASP also relaxed the states that are stable or nearly so in a larger supercell, of 144 atoms whose images lie 12.4 Å apart, and corrected them likewise. That changed their energies by −0.03 eV at +1 and 0.00 eV at 0. HSE06 wasn't run in that cell, and its energies at those charges are given the same changes.", "As the Fermi level rises through the gap, the defect's charge seems to go from +1 to 0, then −1. (+1/0) lies 5.40 eV above the valence-band top and 0.31 eV below the conduction-band bottom. (0/−1) isn't settled, and came out 5.54 eV above the valence-band top and 0.18 eV below the conduction-band bottom.", "Counting from the valence-band top, the study from r²SCAN's energies, in HSE06's gap of 5.69 eV on r²SCAN's structure, has (+1/0) at 5.18 eV. That study's energy at a charge of 0 isn't plain r²SCAN's, whose self-interaction tends to spread a carrier. The trapped electron's energy is taken from its orbital, as calculated in the same structure without that carrier. Not all of that study's levels are settled.", "At a charge of +1, it has 5 O at 1.82 to 2.19 Å. At a charge of 0, with one unpaired electron and 64% of the atoms' spin on two Hf, it has 5 O at 1.83 to 2.18 Å. At a charge of −1, it has 4 O at 1.87 to 1.95 Å.", "The defect's own relaxation in HSE06 gained 0.00 eV at +1, 0.02 eV at 0 and 0.20 eV at −1. With self-interaction taken out, the study in r²SCAN traps an electron 0.51 eV from the conduction-band bottom, at a charge of 0. Methods can differ by half an eV or more on such a carrier, even on one structure.", "At a charge of 0 the defect can capture a hole from the valence-band top, which frees 5.40 eV. The atoms then move, by 2.1 amu^½ Å in mass-weighted distance, and give 0.87 eV to phonons, so the emission peaks at 4.53 eV. Of that relaxation, 0.30 eV is the correction for the cell's size, mostly for the ions' polarisation beyond it. The motion and its forces are only those within the cell. By the forces that set off that motion, the phonons' mean energy is 66 meV, and so the Huang–Rhys factor is 13. That makes the band 0.56 eV wide at half its height in the cold, and 0.61 eV at 300 K. The two states' parabolas cross 5.9 eV up, which is the classical barrier to capture without light. Any error in HSE06's gap passes into these energies. Stiff modes rule the phonons' mean energy, so the Huang–Rhys factor is a lower bound. In our one test, HSE06 put the emission of C in GaN 0.6 eV too low.", "No starting structure put a second electron into the first one's distortion, so a state with two may lie lower than any here, which would deepen its level or add one.", "HSE06 often makes so wide a gap too narrow, by a few tenths of an eV or, in the widest, by over 2 eV, so levels may lie further from one edge or both than is given, and one just inside the true gap may be missed."]}, "run_times": {"this_property": ["Our DFT code, r²SCAN single point (12 atoms, 72 k-points): 15 s on 4 vCPUs (Intel Xeon).", "Our DFT code, HSE06 single point with band energies (12 atoms, 40 k-points, bands at 5 k-points): 63 s on 16 vCPUs (Intel Xeon).", "Our DFT code, r²SCAN single point with band energies (12 atoms, 126 k-points, bands at 4 k-points): 15 s on 4 vCPUs (Intel Xeon).", "Our DFT code, r²SCAN DFPT Γ-point phonons, permittivity and Born charges with their ground state (12 atoms, 72 k-points, further k-points of its own for the field's response): 29 s on 16 vCPUs (Intel Xeon).", "pydefect, finite-size charge corrections, 28 runs: 2 to 5 s each on 4 vCPUs, summing to 65 s.", "Its runs, timed or not, include those on the perfect crystal, and the semilocal search for the defect's structures."]}}